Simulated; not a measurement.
{"formula": "EuCu2Ge2", "space_group": "I4/mmm", "property": "optical response and colour of a metal", "method": {"name": "r²SCAN", "program": "dft", "known_error": "In our tests on 21 metals, its reflectance near 633 nm missed the measured one by 4 percentage points in the median, but by 19 to 28 in copper, TiN and AuAl₂, and in an earlier test by 38 in VN."}, "notes": ["The spectrum is that of independent particles, without local fields or spin–orbit coupling. The free electrons' damping isn't calculated, but taken as 0.1 eV. The transitions between bands are smeared by 0.1 eV, and their lifetimes, which would smooth peaks and dips, are left out.", "A reflectance is a flat surface's at normal incidence, and the colour is that of its mirror reflection in daylight. They and ε are means over polarisations. The film is free-standing and has that mean ε, and the sunlight is AM1.5G. The sphere is far smaller than the wavelength, and a value for a range is a mean over photon energy. The dip is the lowest clear local minimum from 390 to 750 nm, and its place is only rough.", "r²SCAN puts the filled d bands of Cu too high, so any transitions from them begin too low, in a true metal by some tenths of an eV. These are the figures of the magnetic order that is given, and can change much with that order. The plasma energy and colour can be far off if the moments are false. r²SCAN misplaces the f levels of Eu, so the transitions from or to them are unreliable.", "The lowest plasmon is taken as the first energy at which ε₁ rises through zero with an ε₂ under 2, or under 5 if that zero is sharp. The strongest peak of energy loss can lie far higher. Over 8 eV ε₁ often grazes zero, so the plasmon can be many eV wide, and another zero could have counted. Its energy hasn't been tested against measurement.", "The remaining notes are on the crystal's structure and ground state.", "r²SCAN puts Eu's filled 4f levels too high, which narrows the gap of a compound of divalent Eu or closes it, and its volume can be 5% too small. It also binds trivalent Eu too weakly, by about 0.6 eV for each Eu atom beyond its usual error, in our test against measurement.", "r²SCAN can choose the wrong magnetic order in a metal."], "structure": {"cell": {"a": 4.171, "c": 10.149}, "sites": [["Eu", "2a", 0, 0, 0], ["Cu", "4d", 0, 0.5, 0.25], ["Ge", "4e", 0, 0, 0.3758]], "relaxed_in": "r²SCAN", "starting_structure": "a calculated one from the Materials Project"}, "values": {"unscreened_plasma_energy_of_free_electrons_eV": 4.41, "least_unscreened_plasma_energy_over_polarisations_eV": 3.82, "polarisation_of_plasmon_and_onset": "along c", "lowest_plasmon_eV": 14.89, "interband_onset_eV": null, "reflectance_percent": {"450 nm": 40, "550 nm": 45, "633 nm": 45, "650 nm": 43}, "permittivity_at_633_nm": {"ε1": 1.9, "ε2": 13}, "dip_in_reflectance": {"wavelength_nm": 670, "reflectance_percent": 42}, "interband_ε2": {"0.5 eV": 95, "0.75 eV": 49, "1 eV": 20, "1.25 eV": 11, "1.5 eV": 9.0, "2 eV": 14, "3 eV": 11, "5 eV": 8.4}, "colour_CIELAB": {"L*": 73, "a*": 1, "b*": 5, "C*": 5}, "sunlight_absorbed_by_an_opaque_piece_percent": 43, "daylight_through_a_10_nm_film_percent": 36, "width_of_hyperbolic_range_eV": 0.0, "absorption_of_a_small_sphere_in_water_um2_per_um3": {"400 to 700 nm": 19, "700 to 1350 nm": 9.4}, "mean_interband_ε2_from_800_to_2500_nm": 34}, "ground_state": {"method": "r²SCAN", "program": "dft", "energy_above_hull_meV_per_atom": 0, "magnetic_order": "antiferromagnetic"}, "notes_on_the_results": {"notes": ["The free electrons' plasma energy is 4.41 eV (4.1 across c and 5.0 along c). The plasmon is given for light polarised along c, where the crystal conducts best. That polarisation's ε₁ first rises through zero at 3.49 eV, but with an ε₂ of 8.9 that is too damped to count as a plasmon. The lowest zero that is sharp, or has little loss, is the plasmon at 14.89 eV.", "Up to 8 eV, the mean ε₂ of the transitions between bands has a local peak of 14 at 2.0 eV. For light polarised along c, the ε₂ of the transitions between bands is already over 1 at 0.3 eV, the lowest energy that is looked at, so no onset is given. A clear window, in which it stays under 1 just above the plasmon, is looked for only where the plasmon lies under 5 eV.", "At 633 nm, by axis, ε is 4.0 + 12i across c and −2.4 + 15i along c. Depending on the polarisation, it reflects 41% across c and 52% along c, a contrast of 11 points.", "Between 0.5 and 5 eV, a small sphere of it in water absorbs with its most prominent peak at 1.59 eV, where its cross-section for each volume is 17 μm² per μm³ and ε is −1.5 + 9.3i for the polarisation that absorbs most. By 5 eV that cross-section has risen further, to 56. The sphere's plasmon needs ε₁ near −3.5 and a small ε₂.", "From 3.62 eV to 5.45 eV, ε₁ is negative for one polarisation and positive for another, and that is the widest of several such stretches. But to count as hyperbolic it has to be larger in size than ε₂ in both, and no such range is 0.05 eV wide. Within that stretch it comes nearest at 4.04 eV, where ε is 2.3 + 11i across c and −1.4 + 7.9i along c."]}, "run_times": {"this_property": ["r²SCAN single point with independent-particle optics (10 atoms, 576 k-points, 77 empty bands, spin-polarised): 2.3 h on 16 vCPUs (AMD EPYC)."]}}